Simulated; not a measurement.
{"formula": "Ba2ZnO3", "space_group": "C2/c", "property": "Seebeck coefficient against doping and temperature", "of": {"carriers": "electrons"}, "method": {"name": "Boltzmann equation at a constant relaxation time, on HSE06's bands with spin–orbit coupling, as our own script fitted them to its levels and r²SCAN's", "program": "The DFT code and BoltzTraP2 26.3.1", "known_error": "In our only tests with gaps over 1 eV in r²SCAN, on three oxides and TiCoSb, whose gaps reach 2.2 eV, it fell short of all 14 measured coefficients, typically by a third."}, "notes": ["BoltzTraP2 interpolated the bands from 219 k-points that symmetry leaves distinct, and misses further points near the edges by about 4 meV.", "Each mass is that of one parabolic band with as many electrons and the same conductivity or Seebeck coefficient.", "The values without an axis are for grains of all orientations side by side. In so low a symmetry the axes are the conductivity's principal ones, which are found anew at each doping and temperature.", "While one sign of carrier conducts, the coefficient depends on how the relaxation time changes with energy, and not on its length. The second set of values has scattering in proportion to the density of states, which in doped crystals missed measurements by more, nearly always falling short, and sometimes had the wrong sign.", "The highest power factor is sought among the dopings of 10¹⁷ to 10²¹ per cm³ that give the coefficient the carriers' own sign, and leave the Fermi level within 0.5 eV of the gap.", "Doping only moves the Fermi level in the static crystal's bands, which is crude at 10²¹ per cm³. Phonon drag and polarons are left out, and whether the crystal can be so doped or so heated isn't calculated.", "The remaining notes are on the crystal's structure and ground state.", "A crystal with this formula and space group has been made, but this one began from another, predicted structure, and needn't have the same arrangement of atoms.", "The gap in r²SCAN is typically 20 to 30% too narrow, by our tests."], "caution": "Some of these results are doubtful; see the notes after them.", "values": {"net_doping_per_cm3": [1e+18, 1e+19, 1e+20, 1e+21], "seebeck_coefficient_microvolt_per_K": {"300 K": [-375, -187, -56, null], "600 K": [-465, -271, -106, null], "900 K": [-520, -324, -145, null]}, "seebeck_coefficient_with_scattering_by_density_of_states_microvolt_per_K": {"300 K": [-325, -145, -33, null], "600 K": [-415, -222, -68, null], "900 K": [-466, -271, -100, null]}, "seebeck_coefficient_by_axis_microvolt_per_K": {"best conducting": {"300 K": [-375, -188, -57, null], "600 K": [-466, -272, -107, null], "900 K": [-522, -326, -148, null]}, "second": {"300 K": [-374, -187, -55, null], "600 K": [-465, -270, -104, null], "900 K": [-518, -322, -143, null]}, "third": {"300 K": [-374, -187, -56, null], "600 K": [-465, -270, -105, null], "900 K": [-518, -322, -144, null]}}, "conductivity_over_relaxation_time_1e18_per_ohm_m_s": {"300 K": [0.069, 0.69, 6.4, null], "600 K": [0.067, 0.66, 6.2, null], "900 K": [0.064, 0.64, 6.1, null]}, "conductivity_over_relaxation_time_by_axis_1e18_per_ohm_m_s": {"best conducting": {"300 K": [0.077, 0.77, 7.2, null], "600 K": [0.075, 0.74, 7.1, null], "900 K": [0.072, 0.72, 6.9, null]}, "second": {"300 K": [0.067, 0.66, 6.1, null], "600 K": [0.064, 0.64, 6.0, null], "900 K": [0.061, 0.61, 5.8, null]}, "third": {"300 K": [0.064, 0.64, 5.9, null], "600 K": [0.062, 0.61, 5.7, null], "900 K": [0.059, 0.59, 5.5, null]}}, "fermi_level_above_the_conduction_band_bottom_eV": {"300 K": [-0.05, 0.03, 0.19, null], "600 K": [-0.15, -0.02, 0.17, null], "900 K": [-0.27, -0.09, 0.15, null]}, "conductivity_mass_in_electron_masses": {"300 K": [0.41, 0.41, 0.44, null], "600 K": [0.42, 0.42, 0.45, null], "900 K": [0.44, 0.44, 0.46, null]}, "seebeck_mass_in_electron_masses": {"300 K": [0.4, 0.4, 0.41, null], "600 K": [0.4, 0.4, 0.41, null], "900 K": [0.41, 0.41, 0.42, null]}, "highest_power_factor_over_relaxation_time_1e10_W_per_m_K2_s": {"300 K": 2.6, "600 K": 7.1, "900 K": 13}, "doping_at_that_power_factor_per_cm3": {"300 K": 2e+19, "600 K": 6e+19, "900 K": 1e+20}, "seebeck_coefficient_at_that_power_factor_microvolt_per_K": {"300 K": -130, "600 K": -136, "900 K": -135}, "gap_of_these_bands_eV": 4.48}, "structure": {"cell": {"a": 10.648, "b": 6.598, "c": 6.818, "beta": 112.9}, "sites": [["Ba", "8f", 0.1628, 0.1643, 0.1909], ["Zn", "4e", 0, 0.6003, 0.25], ["O", "4e", 0, 0.8922, 0.25], ["O", "8f", 0.1588, 0.4783, 0.447]], "relaxed_in": "r²SCAN", "starting_structure": "a calculated one from the Alexandria database"}, "ground_state": {"method": "r²SCAN", "program": "dft", "energy_above_hull_meV_per_atom": 48, "magnetic_order": "none"}, "notes_on_the_results": {"notes": ["The bands are r²SCAN's, corrected by a fit to HSE06's own levels at 40 k-points. Near the edges the fit misses a point that is left out of it by about 4 meV, on average.", "The bands have a gap of 4.48 eV, against a gap of 3.52 eV in r²SCAN with spin–orbit coupling.", "Within 0.3 eV of their bottom, the conduction bands have minima at Γ (one valley).", "A null Seebeck coefficient at one doping is where the Fermi level would lie over 0.5 eV beyond the gap, which wasn't calculated.", "The remaining notes are on the crystal's structure and ground state.", "The crystal lies 48 meV per atom above another structure of this formula, a measured one (COD 2002534) in space group C2/c too but with its atoms arranged differently."]}, "run_times": {"this_property": ["r²SCAN+SOC single point with band energies, 5 runs (12 atoms, 48 k-points): from 7 s (bands at 10 k-points) to 43 s (bands at 131 k-points) on 16 vCPUs, summing to 2.2 min.", "Gaussian-process model of a hybrid's correction to the bands, 3 runs: 2 to 3 s each on 4 vCPUs (AMD EPYC), summing to 7 s.", "HSE06+SOC single point with band energies, 2 runs (12 atoms, 3×3×3 k-mesh, light settings): 52 s (bands at 12 k-points) and 59 s (bands at 18 k-points) on 16 vCPUs (AMD EPYC).", "BoltzTraP2, band interpolation and Boltzmann transport (12 atoms, 13 bands, 219 irreducible k-points): 8 s on 4 vCPUs (AMD EPYC).", "BoltzTraP2, band interpolation and search for valleys (12 atoms, 13 bands, 219 irreducible k-points): 4 s on 4 vCPUs (AMD EPYC).", "Together these used 67 vCPU-minutes."]}}